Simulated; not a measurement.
{"formula": "Ba3SrSb2O9", "space_group": "P-1", "property": "point defect", "of": {"defect": "W on Sb's site", "site": ["Sb", "2i", 0.3087, 0.6493, 0.344]}, "method": {"name": "r²SCAN supercell at one k-point, searched from several starting structures in PBEsol, relaxed in VASP, given its energies by single points in our DFT code, corrected for its size, and set against HSE06's band edges", "program": "VASP 6.6.1 for the supercells' structures, with our DFT code for their energies, our DFT code for the band edges and the permittivity, and pydefect 0.10.1 for the correction", "known_error": "Twenty donors' levels were 0.15 eV from measured ones on average, but the seven deeper than 0.1 eV were 0.4 off and the worst 1.4; formation energies were 0.5 eV off for Schottky and Frenkel pairs, nearly all in halides, and a like calculation of neutral oxygen vacancies was 0.8 eV off. All those tests but the oxygen vacancies' had VASP's energies for the supercells, and not our DFT code's. The cells weren't relaxed again in our DFT code, which would usually change the energies only slightly."}, "notes": ["Where W has a partly filled d or f shell, its levels are less sure, since r²SCAN misplaces such a shell.", "Each charge's spin was chosen at a k-point that splits degenerate levels, and in PBEsol unless another came close there, so a higher one may be the true one. Only the nearest neighbours are listed, so longer bonds may be left out. HSE06 often makes so wide a gap too narrow, by a few tenths of an eV or, in the widest, by over 2 eV, so levels may lie further from one edge or both than is given, and one just inside the true gap may be missed. The edges' error also passes into the formation energies of charged states, and of those with a shallow or localised carrier.", "Spin–orbit coupling is left out, though it is strong in the 5d shell of W, so any level or spin that involves that shell is less sure.", "The remaining notes are on the crystal's structure and ground state.", "The gap in r²SCAN is typically 20 to 30% too narrow, by our tests."], "caution": "Some of these results are doubtful; see the notes after them.", "values": {"host_band_gap_eV": 5.12, "stable_charges": null, "transition_levels": [{"charges": "+1/0", "above_valence_band_eV": null, "below_conduction_band_eV": null}, {"charges": "0/-1", "above_valence_band_eV": null, "below_conduction_band_eV": null}], "formation_energy_with_fermi_level_at_valence_band_top_eV": {"+1": -2.78, "0": null, "-1": 5.17}, "formation_energy_with_fermi_level_in_mid_gap_eV": null, "growth_for_these_energies": {"favours_the_defect": "most", "chemical_potentials_from_elements_at_0_K_eV": {"W": -3.6, "Sb": -0.24}, "in_equilibrium_with": ["solid Ba₂Sb₂O₅ from the Materials Project", "solid Ba₂WO₅ from the Materials Project", "solid Sr₂Sb₂O₅ (structure by analogy)", "solid Ba₂SrWO₆ from the Materials Project"]}, "unpaired_electrons": {"+1": 0, "0": 1, "-1": 0}}, "structure": {"cell": {"a": 6.114, "b": 6.118, "c": 15.173, "alpha": 90.17, "beta": 91.99, "gamma": 119.79}, "sites": [["Ba", "2i", 0.0115, 1.005, 0.2498], ["Ba", "2i", 0.3087, 0.6465, 0.9067], ["Ba", "2i", 0.3567, 0.6781, 0.5976], ["Sr", "1a", 0, 0, 0], ["Sr", "1b", 0, 0, 0.5], ["Sb", "2i", 0.3087, 0.6493, 0.344], ["Sb", "2i", 0.3591, 0.6874, 0.1562], ["O", "2i", 0.0542, 0.5641, 0.2346], ["O", "2i", 0.0815, 0.327, 0.3939], ["O", "2i", 0.1761, 0.8421, 0.3981], ["O", "2i", 0.1774, 0.3999, 0.0767], ["O", "2i", 0.2756, 0.908, 0.0906], ["O", "2i", 0.3131, 0.1996, 0.891], ["O", "2i", 0.4151, 0.2602, 0.5713], ["O", "2i", 0.4378, 0.486, 0.2544], ["O", "2i", 0.5151, 0.9468, 0.2612]], "relaxed_in": "r²SCAN", "starting_structure": "a measured one from the Crystallography Open Database"}, "ground_state": {"method": "r²SCAN", "program": "our DFT code", "energy_above_hull_meV_per_atom": 0, "magnetic_order": "none"}, "notes_on_the_results": {"notes": ["Charges from +1 to −1 were calculated, in a supercell of 90 atoms whose images lie 10.6 Å apart. There, at one mean-value k-point, away from Γ, VASP relaxed 13 defect structures with PBEsol, and then, with r²SCAN, the best at each charge that the defect held. A relaxation stops, often at its first step in the second functional, once it is predicted to gain under 4 meV more in the first or 8 meV in the second, and that gain is counted. One that runs out of steps may have up to 50 meV left. The size correction (after Kumagai and Oba) uses a static permittivity of 16 to 28 by axis. Of two sites it is on the one that is lowest at a charge of +1, by 0.05 eV in PBEsol. Its other charges were started only there, and on another site its levels may differ.", "Aligned by the mean electrostatic potential, HSE06's valence-band top lies 0.80 eV below r²SCAN's, and its conduction-band bottom 0.24 eV above r²SCAN's, whose gap is 4.09 eV with the supercell's settings. These values leave out spin–orbit coupling, which hardly changes the ground state's gap. Unless it is said below, a deep level stays put while those edges move, so its depth changes by that edge's shift.", "The formation energies and levels are from single points in our DFT code with r²SCAN, at the same k-point, on the structures that VASP relaxed: the perfect cell's and the defect's at charges of +1, 0 and −1, and also as the trapped electron distorts it. The elements' energies are our DFT code's too, as the chemical potentials are. The structures, the spins, the orbitals that decide which states count and the relaxation that follows a capture are VASP's. So are r²SCAN's own gap and band edges above.", "The charges' crossing (+1/−1) lies 3.97 eV above the valence-band top.", "At a charge of +1, it has 6 O at 1.81 to 2.15 Å, where Sb had 6 O at 1.93 to 2.11 Å. At a charge of −1, it has 6 O at 1.91 to 1.96 Å, where Sb had 6 O at 1.93 to 2.11 Å, and one O atom has moved 1.1 Å away from the defect's site. At a charge of 0 the defect has the localised electron. 72% of its orbital is on one W, with 16% in all on two O nearby. The W's 6 bonds to O, of 1.81 to 2.15 Å, lengthen by between 0.01 and 0.08 Å.", "The following capture's numbers are only for information, and aren't settled, since the energy of one of its two charges isn't. At a charge of 0 the defect can capture a hole from the valence-band top, which frees 3.51 eV. The atoms then move, by 3.6 amu^½ Å in mass-weighted distance, and give 1.08 eV to phonons, so the emission peaks at 2.43 eV. Of that relaxation, 0.36 eV is the correction for the cell's size, mostly for the ions' polarisation beyond it. The motion and its forces are only those within the cell. By the forces that set off that motion, the phonons' mean energy is 70 meV, and so the Huang–Rhys factor is 16. That makes the band 0.65 eV wide at half its height in the cold, and 0.69 eV at 300 K. The two states' parabolas cross 1.4 eV up, which is the classical barrier to capture without light. Any error in HSE06's gap passes into these energies.", "At a charge of 0 the electron settles deeply on W, whose empty d levels r²SCAN may put far too low, so that charge's energy and levels aren't settled. That charge may be the lowest in mid-gap, so the energy there isn't settled.", "These numbers aren't settled, and are only for information. The charges that came out stable are +1, 0 and −1. With the Fermi level at the valence-band top, the formation energy came out at 0.72 eV at a charge of 0. A localised carrier's energy is from an orbital of the distorted cell without it, and moves with its band edge from r²SCAN to HSE06. Counted from the valence-band top, the runs put the level (+1/0) at 3.51 eV and the level (0/−1) at 4.44 eV. In mid-gap the formation energy came out at −0.22 eV.", "O₂ is taken as no richer than at 1000 K and 1 bar, and all else is at 0 K. With the Fermi level less than 2.78 eV above the valence-band top its energy is below zero, so it would form until it had pushed the Fermi level back."]}, "run_times": {"this_property": ["Our DFT code, r²SCAN single point (30 atoms, 24 k-points): 8 s on 16 vCPUs (Intel Xeon).", "Our DFT code, HSE06 single point with band energies (30 atoms, 12 k-points, bands at 4 k-points): 5.0 min on 16 vCPUs (Intel Xeon).", "Our DFT code, r²SCAN single point with band energies (30 atoms, 50 k-points, bands at 4 k-points): 22 s on 16 vCPUs (Intel Xeon).", "Our DFT code, r²SCAN DFPT Γ-point phonons, permittivity and Born charges with their ground state (30 atoms, 24 k-points, further k-points of its own for the field's response): 2.7 min on 16 vCPUs (AMD EPYC).", "pydefect, finite-size charge corrections, 20 runs: 2 to 4 s each on 4 vCPUs, summing to 50 s.", "Our DFT code, r²SCAN single point, 5 runs (90 atoms, 1 k-point): from 53 s (charged cell) to 1.9 min (spin-polarised) on 4 vCPUs (Intel Xeon), summing to 7.3 min.", "Our DFT code, r²SCAN single point with band energies (30 atoms, 50 k-points, bands at 13 k-points): 2.0 min on 4 vCPUs (Intel Xeon).", "Its runs, timed or not, include those on the perfect crystal, and any on an element, but not those behind its hull of competing phases."]}}